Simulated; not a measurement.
{"formula": "Li2MgPd2ZnGa2", "space_group": "P-4m2", "property": "plasma frequency and Fermi velocity", "method": {"name": "r²SCAN", "program": "The DFT code and BoltzTraP2 26.3.1", "known_error": "In our tests on 28 metals, its plasma frequencies missed the measured ones by 13% in the median and were mostly too high, most of all in the magnets Fe and FeSn, at 1.7 and 2.6 times the measured."}, "notes": ["BoltzTraP2 interpolated the bands from 432 irreducible k-points. The sums over the Fermi surface are at 300 K, without spin–orbit coupling. The plasma frequency is Drude's, unscreened. All electrons are taken to have one mean free path λ, which isn't calculated. Correlations that make electrons heavier are left out."], "values": {"plasma_frequency_eV": 7.47, "rms_fermi_velocity_1e5_m_per_s": 10.5, "resistivity_times_mean_free_path_1e-16_ohm_m2": 9.48, "lowest_plasma_frequency_eV": 6.93, "highest_plasma_frequency_eV": 7.73, "resistivity_times_mean_free_path_along_best_axis_1e-16_ohm_m2": 8.88, "resistivity_times_mean_free_path_along_worst_axis_1e-16_ohm_m2": 11.0}, "structure": {"cell": {"a": 4.322, "c": 6.184}, "sites": [["Li", "2g", 0, 0.5, 0.2658], ["Mg", "1a", 0, 0, 0], ["Pd", "2g", 0, 0.5, 0.7418], ["Zn", "1c", 0.5, 0.5, 0.5], ["Ga", "1b", 0.5, 0.5, 0], ["Ga", "1d", 0, 0, 0.5]], "relaxed_in": "r²SCAN", "starting_structure": "a calculated one from the Open Quantum Materials Database"}, "ground_state": {"method": "r²SCAN", "program": "dft", "energy_above_hull_meV_per_atom": 7, "magnetic_order": "none"}, "notes_on_the_results": {"notes": ["The plasma frequency is 7.73 eV in the ab plane and 6.93 along c, with a root mean square of 7.47. On their own k-mesh, these sums have 0.28 states per eV and atom at the Fermi level.", "The resistivity times λ is 8.88 × 10⁻¹⁶ Ω m² in the ab plane and 11.0 along c, with a harmonic mean of 9.48."]}, "run_times": {"this_property": ["r²SCAN single point with band energies, 2 runs (8 atoms, 392 k-points): 38 s (bands at 75 k-points) and 39 s (bands at 168 k-points) on 4 vCPUs (AMD EPYC).", "r²SCAN single point with band energies, 3 runs (8 atoms, 392 k-points): from 20 s (bands at 432 k-points) to 22 s (bands at 320 k-points) on 16 vCPUs (Intel Xeon), summing to 63 s.", "BoltzTraP2, band interpolation and Boltzmann transport, 3 runs (8 atoms, 6 bands): from 8 s (75 irreducible k-points) to 10 s (432 irreducible k-points) on 4 vCPUs (AMD EPYC), summing to 26 s.", "Together these used 24 vCPU-minutes."]}}